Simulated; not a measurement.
{"formula": "BaLaAg4", "space_group": "Pmmm", "property": "optical response and colour of a metal", "method": {"name": "r²SCAN", "program": "dft", "known_error": "In our tests on 21 metals, its reflectance near 633 nm missed the measured one by 4 percentage points in the median, but by 19 to 28 in copper, TiN and AuAl₂, and in an earlier test by 38 in VN."}, "notes": ["The spectrum is that of independent particles, without local fields or spin–orbit coupling. The free electrons' damping isn't calculated, but taken as 0.1 eV. The transitions between bands are smeared by 0.1 eV, and their lifetimes, which would smooth peaks and dips, are left out.", "A reflectance is a flat surface's at normal incidence, and the colour is that of its mirror reflection in daylight. They and ε are means over polarisations. The film is free-standing and has that mean ε, and the sunlight is AM1.5G. The sphere is far smaller than the wavelength, and a value for a range is a mean over photon energy.", "r²SCAN puts the filled d bands of Ag too high, so any transitions from them begin too low, in a true metal by some tenths of an eV. r²SCAN misplaces the f levels of La, so the transitions from or to them are unreliable.", "The lowest plasmon is taken as the first energy at which ε₁ rises through zero with an ε₂ under 2, or under 5 if that zero is sharp. The strongest peak of energy loss can lie far higher. Over 8 eV ε₁ often grazes zero, so the plasmon can be many eV wide, and another zero could have counted. Its energy hasn't been tested against measurement."], "values": {"unscreened_plasma_energy_of_free_electrons_eV": 4.03, "least_unscreened_plasma_energy_over_polarisations_eV": 3.34, "polarisation_of_plasmon_and_onset": "along b", "lowest_plasmon_eV": 8.8, "interband_onset_eV": null, "reflectance_percent": {"450 nm": 45, "550 nm": 61, "633 nm": 63, "650 nm": 63}, "permittivity_at_633_nm": {"ε1": -8.4, "ε2": 12}, "interband_ε2": {"0.5 eV": 48, "0.75 eV": 38, "1 eV": 30, "1.25 eV": 22, "1.5 eV": 17, "2 eV": 11, "3 eV": 5.6, "5 eV": 5.1}, "plasmonic_quality_−ε1/ε2_at_633_nm": 0.71, "colour_CIELAB": {"L*": 82, "a*": -2, "b*": 13, "C*": 13}, "sunlight_absorbed_by_an_opaque_piece_percent": 38, "daylight_through_a_10_nm_film_percent": 43, "width_of_hyperbolic_range_eV": 0.0, "absorption_of_a_small_sphere_in_water_um2_per_um3": {"400 to 700 nm": 36, "700 to 1350 nm": 6.5}, "mean_interband_ε2_from_800_to_2500_nm": 30}, "structure": {"cell": {"a": 3.975, "b": 4.831, "c": 8.41}, "sites": [["Ba", "1a", 0, 0, 0], ["La", "1g", 0, 0.5, 0.5], ["Ag", "2s", 0.5, 0, 0.3391], ["Ag", "2t", 0.5, 0.5, 0.1744]], "relaxed_in": "r²SCAN", "starting_structure": "a calculated one from the Alexandria database"}, "ground_state": {"method": "r²SCAN", "program": "dft", "energy_above_hull_meV_per_atom": 40, "magnetic_order": "none"}, "notes_on_the_results": {"notes": ["The free electrons' plasma energy is 4.03 eV (3.3 along a, 4.5 along b and 4.2 along c). The plasmon is given for light polarised along b, where the crystal conducts best. That polarisation's ε₁ first rises through zero at 4.04 eV, but with an ε₂ of 3.4 that is too damped to count as a plasmon. With such a loss a zero counts only if its width is under a fifth of its energy, and this one's width is 1.40 eV. The lowest zero that is sharp, or has little loss, is the plasmon at 8.80 eV.", "Up to 8 eV, the mean ε₂ of the transitions between bands has a local peak of 5.2 at 5.5 eV. For light polarised along b, the ε₂ of the transitions between bands is already over 1 at 0.3 eV, the lowest energy that is looked at, so no onset is given. A clear window, in which it stays under 1 just above the plasmon, is looked for only where the plasmon lies under 5 eV.", "At 633 nm, by axis, ε is −4.5 + 12i along a, −9.5 + 11i along b and −11 + 12i along c. Depending on the polarisation, it reflects 54% along a, 66% along b and 69% along c, a contrast of 15 points.", "Between 0.5 and 5 eV, a small sphere of it in water absorbs with its most prominent peak at 3.96 eV, where its cross-section for each volume is 66 μm² per μm³ and ε is −1.1 + 4.9i for the polarisation that absorbs most. The sphere's plasmon needs ε₁ near −3.5 and a small ε₂.", "From 4.90 eV to 5.51 eV, ε₁ is negative for one polarisation and positive for another, and that is the widest of several such stretches. But to count as hyperbolic it has to be larger in size than ε₂ in both, and no such range is 0.05 eV wide. Within that stretch it comes nearest at 5.08 eV, where ε is −0.44 + 4.7i along a, 1.2 + 4.9i along b and 0.58 + 5.5i along c."]}, "run_times": {"this_property": ["r²SCAN single point with independent-particle optics (6 atoms, 378 k-points, 189-point k-mesh for the optics, 114 bands, k·p interpolation between the k-points): 71 s on 4 vCPUs (AMD EPYC)."]}}